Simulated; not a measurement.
{"formula": "CaMg2Ga4", "space_group": "C2/c", "property": "plasma frequency and Fermi velocity", "method": {"name": "r²SCAN", "program": "The DFT code and BoltzTraP2 26.3.1", "known_error": "In our tests on 28 metals, its plasma frequencies missed the measured ones by 13% in the median and were mostly too high, most of all in the magnets Fe and FeSn, at 1.7 and 2.6 times the measured."}, "notes": ["BoltzTraP2 interpolated the bands from 1614 irreducible k-points. The sums over the Fermi surface are at 300 K, without spin–orbit coupling. The plasma frequency is Drude's, unscreened. All electrons are taken to have one mean free path λ, which isn't calculated. Correlations that make electrons heavier are left out."], "values": {"plasma_frequency_eV": 3.93, "rms_fermi_velocity_1e5_m_per_s": 6.23, "resistivity_times_mean_free_path_1e-16_ohm_m2": 21.7, "lowest_plasma_frequency_eV": 3.2, "highest_plasma_frequency_eV": 4.65, "resistivity_times_mean_free_path_along_best_axis_1e-16_ohm_m2": 17.1, "resistivity_times_mean_free_path_along_worst_axis_1e-16_ohm_m2": 28.8}, "structure": {"cell": {"a": 16.402, "b": 5.98, "c": 6.04, "beta": 101.01}, "sites": [["Ca", "4e", 0, 0.2441, 0.25], ["Mg", "8f", 0.1944, 0.483, 0.5881], ["Ga", "8f", 0.0769, 0.264, 0.7894], ["Ga", "8f", 0.1586, 0.0066, 0.0863]], "relaxed_in": "r²SCAN", "starting_structure": "a calculated one from the Alexandria database"}, "ground_state": {"method": "r²SCAN", "program": "dft", "energy_above_hull_meV_per_atom": 38, "magnetic_order": "none"}, "notes_on_the_results": {"notes": ["The plasma frequency is 4.65 eV normal to the ab plane, 3.79 along b and 3.20 along a, with a root mean square of 3.93. On their own k-mesh, these sums have 0.32 states per eV and atom at the Fermi level.", "The resistivity times λ is 17.1 × 10⁻¹⁶ Ω m² at 6° from the normal to the ab plane, 22.2 along b and 28.8 at 6° from a, with a harmonic mean of 21.7."]}, "run_times": {"this_property": ["r²SCAN single point with band energies, 7 runs (14 atoms, 189 k-points): from 17 s (bands at 224 k-points) to 71 s (bands at 1,614 k-points) on 16 vCPUs (AMD EPYC), summing to 4.4 min.", "BoltzTraP2, band interpolation and Boltzmann transport, 4 runs (14 atoms, 6 bands): from 2 s (80 irreducible k-points) to 12 s (1,614 irreducible k-points) on 4 vCPUs (AMD EPYC), summing to 24 s.", "Together these used 72 vCPU-minutes."]}}